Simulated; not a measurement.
{"formula": "Ti5B6", "space_group": "Cmmm", "property": "surface energy and work function", "of": {"face": "(0 1 0)", "terminations": ["Ti, with B at 0.73 Å and B at 1.66 Å beneath it as cut", "Ti, with B at 0.73 Å and B at 1.72 Å beneath it as cut"]}, "method": {"name": "r²SCAN on a slab", "program": "dft", "known_error": "In our r²SCAN tests, work functions were 0.2 eV too low on average and up to 0.7 (37 faces of 16 crystals), and five elements' mean surface energies within 21% of measurement; compounds' are untested."}, "notes": ["The surface stress is rough: in our test on one face of a metal, it went from 0.8 to 1.9 N/m with the mesh and the thickness.", "The slab's two sides differ, so its energy and stress are their means, and any pair of numbers is in the order of the terminations.", "The slab is bare and stoichiometric. A learned potential (PET-OMat) chose its cut and starting positions, from which r²SCAN relaxed it, with its middle held. A reconstruction may have been missed, and no other thickness was tried."], "structure": {"cell": {"a": 3.037, "b": 22.204, "c": 3.265}, "sites": [["Ti", "2a", 0, 0, 0], ["Ti", "4i", 0, 0.3857, 0], ["Ti", "4j", 0, 0.1948, 0.5], ["B", "4i", 0, 0.2722, 0], ["B", "4j", 0, 0.0816, 0.5], ["B", "4j", 0, 0.4603, 0.5]], "relaxed_in": "r²SCAN", "starting_structure": "a calculated one, made by putting other elements into a structure from the Materials Project or the Crystallography Open Database and relaxing it with the learned potential PET-OMat", "slab": {"atoms": 11, "thickness_A": 11.1, "surface_cell": {"a": 3.04, "b": 3.26, "gamma": 90.0}}}, "values": {"mean_surface_energy_J_per_m2": 2.18, "work_function_eV": [3.67, 3.38], "mean_tensile_surface_stress_averaged_over_directions_N_per_m": 3.2, "outer_atoms_move_out_from_slab_middle_A": [{"Ti": -0.06}, {"Ti": -0.09}]}, "ground_state": {"method": "r²SCAN", "program": "dft", "energy_above_hull_meV_per_atom": 3, "magnetic_order": "none"}, "notes_on_the_results": {"notes": ["The cut breaks 40.3 Ti–Ti (2.86 Å) and 20.2 Ti–B (2.51 to 2.52 Å) bonds per nm², for the two new faces together."]}, "run_times": {"this_property": ["The learned potential PET-OMat, first guess at the structure, which DFT may not use (11 atoms): 9 s on 4 vCPUs (AMD EPYC).", "The learned potential PET-OMat, screening and relaxations of candidate slabs, 3 runs (at most 112 atoms): from 52 s (1 face) to 7.2 min (15 faces) on 16 vCPUs (AMD EPYC), summing to 9.3 min.", "r²SCAN relaxation in a fixed cell (11 atoms, 144 k-points, cell with vacuum, 6 steps): 35 s on 4 vCPUs (Intel Xeon 6975P-C).", "r²SCAN relaxation in a fixed cell, 3 runs (cell with vacuum): from 68 s (44 atoms, 48 k-points, 5 steps) to 2.3 min (88 atoms, 24 k-points, 6 steps) on 16 vCPUs (Intel Xeon), summing to 5.6 min.", "r²SCAN single point, 4 runs (11 atoms): from 22 s (306 k-points, cell with vacuum) to 81 s (1,890 k-points) on 4 vCPUs, summing to 3.5 min.", "r²SCAN single point, 3 runs (cell with vacuum): from 97 s (44 atoms, 90 k-points) to 2.8 min (88 atoms, 54 k-points) on 16 vCPUs (Intel Xeon), summing to 6.6 min.", "r²SCAN single point (22 atoms, 1,134 k-points): 4 s on one H100 GPU.", "Together these used 6.0 vCPU-hours and 4 s of an H100.", "These runs were for 4 cuts of its faces together."]}}